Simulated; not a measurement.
{"formula": "Ag2SiTe2Se", "space_group": "Cmc2_1", "property": "Pockels effect", "method": {"name": "r²SCAN perturbation theory for χ⁽²⁾, the Raman tensors and the Born charges, and r²SCAN+rVV10 finite displacements for the vibrations at Γ, in a clamped cell at 0 K and at low optical frequency", "program": "The DFT code, with our own scripts for combining those by Veithen, Gonze and Ghosez's formula", "known_error": "In our tests on three crystals whose gaps in r²SCAN are under 1.5 eV, CdSe's r was 0.9 times the measured one, GaAs's 1.4 times, and CuCl's had the wrong sign."}, "notes": ["r is in Voigt's notation, with x, y and z along a, b and c. Symmetry gives the entries that aren't listed, and all change sign in the inverted crystal.", "Each largest value is over all polarisations of the light and directions of the field. The field's sense, which isn't given, is the one that makes r positive, and its parts' signs follow that.", "A field E changes the refractive index n by −n³rE/2.", "The values leave out spin–orbit coupling.", "The remaining notes are on the crystal's structure and ground state.", "r²SCAN+rVV10 puts Cu's and Ag's filled d levels too high, so such a compound's gap is typically 0.6 to 1.1 eV too narrow, and can close."], "structure": {"cell": {"a": 13.035, "b": 7.463, "c": 6.873}, "sites": [["Ag", "8b", 0.1475, 0.1585, 0], ["Si", "4a", 0, 0.355, 0.4885], ["Te", "8b", 0.1591, 0.1973, 0.3965], ["Se", "4a", 0, 0.3593, 0.8442]], "relaxed_in": "r²SCAN+rVV10", "starting_structure": "a calculated one from the Alexandria database"}, "values": {"largest_r_pm_per_V": 6.93, "largest_n3r_pm_per_V": 220, "largest_n3r_over_the_permittivity_along_the_field_pm_per_V": 17.9, "of_the_largest_r": {"light_polarised": "at θ = 54° from z and φ = 0° from x", "field": "at θ = 69° from z and φ = 0° from x", "electrons_part_pm_per_V": 5.58, "ions_part_pm_per_V": 1.35, "clamped_permittivity_along_the_field": 12.4, "vibrations_that_give_most": [{"frequency_cm-1": 85, "part_pm_per_V": 0.58, "kinetic_energy": "73% on Ag and 18% on Te"}, {"frequency_cm-1": 378, "part_pm_per_V": 0.31, "kinetic_energy": "88% on Si and 12% on Te"}]}, "r_pm_per_V": {"r51": 6.76, "r13": 6.31, "r23": 5.64, "r42": 4.78, "r33": -4.49}, "electrons_parts_pm_per_V": {"r51": 5.27, "r13": 5.64, "r23": 4.54, "r42": 3.86, "r33": -3.46}, "ions_parts_pm_per_V": {"r51": 1.49, "r13": 0.67, "r23": 1.1, "r42": 0.92, "r33": -1.03}, "refractive_indices_for_light_polarised": {"along a": 3.127, "along b": 2.983, "along c": 3.234}}, "ground_state": {"method": "r²SCAN+rVV10", "program": "dft", "energy_above_hull_meV_per_atom": 69, "magnetic_order": "none"}, "notes_on_the_results": {"notes": ["The electrons' response keeps r²SCAN's own gap, which is about 0.8 eV on its k-mesh, though a mesh can miss the band edges. The cell is clamped, as above its acoustic resonances, so the part that a piezoelectric strain adds is left out.", "The product n³r is largest for about the same light and field as r.", "The ratio of n³r to the clamped permittivity along the field is largest for about the same light and field as n³r. That permittivity is 12.2."]}, "run_times": {"this_property": ["r²SCAN DFPT Raman tensors and χ⁽²⁾ with their ground state (12 atoms, 36 k-points, 810-point k-mesh for the density and further k-points of its own for the field's response): 64 min on 16 vCPUs (Intel Xeon).", "r²SCAN+rVV10 finite-difference Γ-point phonons with their ground state (12 atoms, 72 k-points): 3.0 min on 16 vCPUs (AMD EPYC).", "r²SCAN DFPT permittivity and Born charges with their ground state (12 atoms, 72 k-points, 252-point k-mesh for the density and further k-points of its own for the field's response): 4.8 min on 16 vCPUs (AMD EPYC).", "Together these used 19 vCPU-hours."]}}